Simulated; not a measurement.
{"formula": "ScHf", "space_group": "R-3m", "property": "relaxed structure and formation energy", "method": {"name": "r²SCAN", "program": "dft", "known_error": "On alloys and other crystals with few anions or none in our tests, it missed measured formation enthalpies by 0.05 eV per atom and volumes by 1.5% on average. Its competing phases and elements may have used any of our builds. Put on one zero, their energies agreed within 0.13 meV per atom in nine of ten, but about one magnetic run in fifty ended in another state."}, "notes": ["A learned potential took the relaxation's first steps, and DFT finished it. No distortion of lower symmetry was looked for, except any that an order of spins or orbitals brings, so the crystal may be unstable against one.", "The values with spin–orbit coupling rest on a further run, with no atom moved and the spins started along c. All the others leave it out.", "The hull is built from a list of measured and predicted phases of these elements, in the same method. Most of those were relaxed by a learned potential and then loosely by DFT, which in a few left the potential's cell as it was.", "In our tests the cohesive energies of 22 transition metals missed by 0.4 eV per atom on average, and a compound carries its elements' errors in proportion.", "The states at the Fermi level are averaged over about 0.1 eV.", "The formation energy is relative to hcp Sc (ferromagnetic in r²SCAN, unlike the real metal; the moments lower that metal by about 40 meV per Sc atom) and hcp Hf.", "r²SCAN can give a metal moments that are too large, or that the real one lacks, and can choose the wrong order."], "values": {"formation_energy_eV_per_atom": 0.049, "energy_above_hull_meV_per_atom": 53, "cohesive_energy_eV_per_atom": 5.15, "band_gap_eV": 0.0, "states_at_fermi_level_per_eV_per_atom": 1.02, "unenhanced_sommerfeld_coefficient_mJ_per_K2_per_mol_of_atoms": 2.39, "density_g_per_cm3": 7.89, "volume_Å3_per_atom": 23.52, "magnetic_order": "antiferromagnetic", "kind_of_order_is_decided_in_this_method": true, "net_moment_μB_per_formula_unit": 0.0, "formation_energy_with_spin_orbit_eV_per_atom": 0.047, "band_gap_with_spin_orbit_eV": 0.0, "states_at_fermi_level_with_spin_orbit_per_eV_per_atom": 1.07, "dimensions_of_bonding": 3, "is_polar": false, "nearest_neighbours_Å": {"Hf–Hf": 3.09, "Sc–Sc": 3.22}, "neighbours": {"Sc": "9 Sc (6 at 3.22 and 3 at 3.31 Å) and 3 Hf at 3.23 Å [anticuboctahedron]", "Hf": "9 Hf (3 at 3.09 and 6 at 3.22 Å) and 3 Sc at 3.23 Å [cuboctahedron]"}, "lowest_mixture_of_other_formulas": [{"formula": "ScHf5", "space_group": "P-62m", "share_of_atoms": 0.6, "formation_energy_eV_per_atom": -0.006, "structure_is_from": "the Materials Project"}, {"formula": "Sc", "share_of_atoms": 0.4}], "energy_above_that_mixture_meV_per_atom": 53}, "structure": {"cell": {"a": 3.217, "c": 31.491}, "sites": [["Sc", "6c", 0, 0, 0.1232], ["Hf", "6c", 0, 0, 0.2941]], "relaxed_in": "r²SCAN", "before_relaxation": {"source": "a calculated one from the Alexandria database", "space_group": "R-3m", "cell": {"a": 3.216, "c": 31.045}, "sites": [["Sc", "6c", 0, 0, 0.123], ["Hf", "6c", 0, 0, 0.293]]}}, "notes_on_the_results": {"notes": ["Another structure of this formula, one from the Materials Project in space group P-6m2, lies 14 meV per atom below the crystal. That structure has a formation energy of 0.035 eV per atom and 23.2 Å³ per atom, and is listed with 2 atoms in its primitive cell. On its own mesh of k-points, that structure's gap is zero in r²SCAN."]}, "run_times": {"relaxation_and_ground_state": ["The learned potential PET-MAD, first guess at the structure, which DFT may not use (4 atoms): 10 s on 4 vCPUs (AMD EPYC).", "r²SCAN single point, 7 runs: from 5 s (4 atoms, 432 k-points, light settings) to 16 s (8 atoms, 256 k-points, spin-polarised, light settings) on 4 vCPUs (Intel Xeon), summing to 77 s.", "r²SCAN single point, 6 runs (spin-polarised): from 11 s (8 atoms, 216 k-points, light settings) to 32 s (8 atoms, 1,323 k-points) on 16 vCPUs (Intel Xeon), summing to 1.9 min.", "r²SCAN relaxation (4 atoms, 432 k-points, spin-polarised, 7 steps): 23 s on 4 vCPUs (AMD EPYC).", "r²SCAN relaxation (4 atoms, 2,646 k-points, spin-polarised, 6 steps): 64 s on 16 vCPUs (Intel Xeon).", "r²SCAN single point with band energies (8 atoms, 1,323 k-points, bands at 148 k-points, spin-polarised): 60 s on 16 vCPUs (Intel Xeon).", "r²SCAN single point with density of states (8 atoms, 100 k-points, 800-point k-mesh for the density of states, spin-polarised): 18 s on 16 vCPUs (Intel Xeon).", "r²SCAN+SOC single point with density of states (8 atoms, 100 k-points, 800-point k-mesh for the density of states): 67 s on 16 vCPUs (Intel Xeon).", "Together these used 93 vCPU-minutes."]}}